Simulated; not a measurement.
{"formula": "RuRh2Pt3", "space_group": "P2_1/m", "property": "relaxed structure and formation energy", "method": {"name": "r²SCAN", "program": "dft", "known_error": "On alloys and other crystals with few anions or none in our tests, it missed measured formation enthalpies by 0.05 eV per atom and volumes by 1.5% on average. Its competing phases and elements may have used any of our builds. Put on one zero, their energies agreed within 0.13 meV per atom in nine of ten, but about one magnetic run in fifty ended in another state."}, "notes": ["A learned potential took the relaxation's first steps, and DFT finished it. No distortion of lower symmetry was looked for, except any that an order of spins or orbitals brings, so the crystal may be unstable against one.", "The values with spin–orbit coupling rest on a further run, with no atom moved and the spins started along c. All the others leave it out.", "The hull is built from a list of measured and predicted phases of these elements, in the same method. Most of those were relaxed by a learned potential and then loosely by DFT, which in a few left the potential's cell as it was.", "In our tests the cohesive energies of 22 transition metals missed by 0.4 eV per atom on average, and a compound carries its elements' errors in proportion.", "The states at the Fermi level are averaged over about 0.1 eV.", "A label such as Rh1 counts that element's sites, in the structure's order.", "The formation energy is relative to hcp Ru, fcc Rh and fcc Pt.", "Our list of phases has no other structure of this formula, so none was compared.", "The magnetic orders were compared without spin–orbit coupling, which is strong on Ru, and can change which is lowest."], "caution": "Some of these results are doubtful; see the notes after them.", "values": {"formation_energy_eV_per_atom": -0.007, "energy_above_hull_meV_per_atom": 29, "cohesive_energy_eV_per_atom": 5.71, "band_gap_eV": 0.0, "states_at_fermi_level_per_eV_per_atom": 1.26, "unenhanced_sommerfeld_coefficient_mJ_per_K2_per_mol_of_atoms": 2.98, "density_g_per_cm3": 17.06, "volume_Å3_per_atom": 14.47, "magnetic_order": "antiferromagnetic", "kind_of_order_is_decided_in_this_method": false, "net_moment_μB_per_formula_unit": 0.0, "formation_energy_with_spin_orbit_eV_per_atom": -0.01, "band_gap_with_spin_orbit_eV": 0.0, "states_at_fermi_level_with_spin_orbit_per_eV_per_atom": 1.32, "dimensions_of_bonding": 3, "is_polar": false, "nearest_neighbours_Å": {"Rh–Pt": 2.67, "Rh–Rh": 2.67, "Ru–Rh": 2.67, "Ru–Pt": 2.7}, "neighbours": {"Ru": "5 Rh (1 at 2.67, 2 at 2.71 and 2 at 2.73 Å) and 7 Pt at 2.70 to 2.76 Å [cuboctahedron]", "Rh1": "2 Rh at 2.67 Å, 3 Ru (1 at 2.67 and 2 at 2.71 Å) and 7 Pt at 2.68 to 2.81 Å [cuboctahedron]", "Rh2": "8 Pt at 2.67 to 2.78 Å, 2 Ru at 2.73 Å and 2 Rh at 2.78 Å [cuboctahedron]", "Pt1": "5 Rh at 2.71 to 2.78 Å, 4 Pt at 2.72 Å and 3 Ru (2 at 2.74 and 1 at 2.76 Å) [cuboctahedron]", "Pt2": "2 Ru at 2.72 and 2.76 Å, 5 Pt (2 at 2.72, 2 at 2.74 and 1 at 2.79 Å) and 5 Rh (2 at 2.73, 1 at 2.74 and 2 at 2.78 Å) [cuboctahedron]", "Pt3": "5 Rh at 2.67 to 2.81 Å, 2 Ru at 2.70 Å and 5 Pt (2 at 2.74 and 3 at 2.79 Å) [cuboctahedron]"}, "shortest_distances_of_other_pairs_Å": {"Ru–Ru": 3.86}, "lowest_mixture_of_other_formulas": [{"formula": "Ru3Rh5Pt4", "space_group": "Pmm2", "share_of_atoms": 0.571, "formation_energy_eV_per_atom": -0.043, "structure_is_from": "our own calculations"}, {"formula": "RhPt3", "space_group": "I4/mmm", "share_of_atoms": 0.381, "formation_energy_eV_per_atom": -0.025, "structure_is_from": "the Materials Project"}, {"formula": "RuPt", "space_group": "P4/nmm", "share_of_atoms": 0.048, "formation_energy_eV_per_atom": -0.037, "structure_is_from": "Alexandria"}], "energy_above_that_mixture_meV_per_atom": 29}, "structure": {"cell": {"a": 5.483, "b": 3.863, "c": 8.198, "beta": 90.16}, "sites": [["Ru", "2e", 0.1235, 0.25, 0.2464], ["Rh", "2e", 0.1179, 0.25, 0.9201], ["Rh", "2e", 0.6296, 0.25, 0.5866], ["Pt", "2e", 0.1232, 0.25, 0.5827], ["Pt", "2e", 0.6268, 0.25, 0.2525], ["Pt", "2e", 0.6293, 0.25, 0.9126]], "relaxed_in": "r²SCAN", "before_relaxation": {"source": "a calculated one from the Alexandria database", "space_group": "P2_1/m", "cell": {"a": 5.546, "b": 3.883, "c": 8.271, "beta": 90.02}, "sites": [["Ru", "2e", 0.123, 0.25, 0.2464], ["Rh", "2e", 0.1183, 0.25, 0.9195], ["Rh", "2e", 0.6289, 0.25, 0.5866], ["Pt", "2e", 0.1229, 0.25, 0.5827], ["Pt", "2e", 0.6277, 0.25, 0.2525], ["Pt", "2e", 0.6282, 0.25, 0.9127]]}}, "notes_on_the_results": {"notes": ["The magnetic order is undecided, since the lowest states are too close to rank with confidence. DFT often gives a metal weak moments that the real one lacks, so this one's may not be real.", "Spin–orbit coupling takes its largest spin moment from 0.61 to 0.42 μB."]}, "run_times": {"relaxation_and_ground_state": ["The learned potential PET-MAD, first guess at the structure, which DFT may not use (12 atoms): 12 s on 4 vCPUs (Intel Xeon).", "r²SCAN single point, 5 runs (12 atoms): from 10 s (200 k-points, light settings) to 18 s (240 k-points, light settings) on 4 vCPUs (AMD EPYC), summing to 75 s.", "r²SCAN single point, 14 runs: from 10 s (12 atoms, 200 k-points, spin-polarised, light settings) to 76 s (24 atoms, 120 k-points, spin-polarised, light settings) on 16 vCPUs, summing to 6.4 min.", "r²SCAN relaxation, 4 runs (12 atoms): from 7 s (210 k-points, 4 steps) to 2.2 min (480 k-points, spin-polarised, 5 steps) on 16 vCPUs (AMD EPYC), summing to 3.0 min.", "r²SCAN single point with band energies (12 atoms, 480 k-points, bands at 358 k-points, spin-polarised): 2.0 min on 16 vCPUs (AMD EPYC).", "r²SCAN single point with density of states (12 atoms, 108 k-points, 864-point k-mesh for the density of states, spin-polarised): 47 s on 16 vCPUs (AMD EPYC).", "r²SCAN+SOC single point with density of states (12 atoms, 108 k-points, 864-point k-mesh for the density of states): 2.6 min on 16 vCPUs (AMD EPYC).", "Together these used 4.0 vCPU-hours."]}}